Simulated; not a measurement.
{"step": "CH2CH(CH)O* + O* → CH2CH(C)O* + OH*", "face": "Mo(111)", "about": "Part of a network of reactions for the thermal atomic layer deposition of Mo on itself. The slab was cut from the crystal at rev-vdW-DF2's lattice (a = 3.149 Å), and is 9.7 Å thick, with its lowest 50% of atoms held. In rev-vdW-DF2 its surface energy is 8% above that of the lowest face that was tried, (110). In rev-vdW-DF2's tests of this slab with Cl, CO and an adatom, a finer k-mesh than the energies' moved an energy of adsorption by up to 0.03 eV (1.5%), a wider cell (where the site was the same) by 0.010 eV (0.6%), and more held layers by 0.06 eV (3.7%), where the percentages are of those energies' mean size.", "method": "Plane-wave PAW DFT in our DFT code. rev-vdW-DF2 made the structures and vibrations, from starts that learned potentials proposed, and r²SCAN+rVV10, optB88-vdW and RPBE are single points on those structures. optB88-vdW is close kin to rev-vdW-DF2, so their agreement shows little, and RPBE has no dispersion, so it binds large fragments too weakly. A star marks what is adsorbed. Each fragment is alone in its cell on a clean face, where a film that grows is crowded and rough. Energies are electronic, with no zero-point energy unless they say so. The slab is Mo84, with its lowest 42 atoms held, in a cell of 1.20 nm² by 25 Å, with a dipole correction. Its k-mesh is 2×2 shifted for structures and 3×3 shifted for energies, which are extrapolated from a Gaussian smearing of 0.2 eV. Each energy had a search for lower electronic states. rev-vdW-DF2's also tested for a magnet, and the other methods have spin only where it found one. Wavenumbers are with the slab held still, so by the reduced mass the stretch of a bond to one of its atoms is too low, by up to about half where that atom is much the lighter. Reactants and products are each at their lowest found, and apart, from runs that aren't among those timed here. Atoms count as bonded within 1.22 times the sum of their covalent radii plus 0.1 Å, and hollows of different stacking aren't told apart.", "search": "The learned potential PET-MAD began 18 scans and 40 guesses with the bonds half made, and refined the lowest, which it also tried at 24 other places. Another learned potential climbed from 32 copies of the lowest tops. DFT tried 3 of the lowest paths, and a lower one may exist. Moves between sites and conformers are taken to be faster than the step. One calculator jumped between all these structures, which is the likely cause of any warning on its trajectory's energy.", "known_errors": ["Against 15 barriers of small molecules on Ru, Rh, Ir and NiAl, derived from measurements (three are those of functionals that match molecular beams, one of them RPBE), the mean absolute error was 0.41 eV (46% of the mean size) in rev-vdW-DF2, 0.50 (55%) in r²SCAN+rVV10, 0.35 (39%) in optB88-vdW and 0.16 (18%) in RPBE. On average rev-vdW-DF2 put the 7 from the gas 0.56 eV (77%) too low, the 5 splittings on the surface 0.29 eV (31%) too low and the 3 recombinations 0.28 eV (22%) too high. In rev-vdW-DF2, 29 differences between them of over 0.2 eV (0.87 on average) were 58% off, and 86% had the right sign. So rev-vdW-DF2 missed our pass mark (0.2 eV and 25%, with differences under 50% off and 85% right in sign). RPBE met it. Trends between faces are barely tested. No measured case had a halogen, a precursor or a large ligand, or was on Mo or a silicide.", "A random 162 steps were searched again on PET-MAD alone, about three times as hard and from another seed. In rev-vdW-DF2 its top was over 0.1 eV lower (about 14% of a typical barrier) in 24, and that much higher in 11. Only 10 of the lower ones were converged saddles that lead to the products, and those were at most 0.5 eV lower.", "As a test of the program alone, VASP made r²SCAN+rVV10 single points on the same structures for 1099 steps of smaller fragments without spin. Its barriers differed from our DFT code's by a mean 0.004 eV (0.6% of their mean size), and by at most 0.03."], "outcome": "The top is a saddle that was converged on DFT's forces, with a negative curvature along its mode. DFT relaxations from its two sides gave the structures before and after it. Those could stop at 0.05 eV/Å, so either may be a shelf and no true minimum.", "top_above_the_reactants_eV": {"rev-vdW-DF2": 1.09, "r²SCAN+rVV10": 1.17, "optB88-vdW": 1.2, "RPBE": 1.03, "range": "0.17 eV, 15% of their mean size (0.11 eV without RPBE)"}, "reaction_energy_eV": {"rev-vdW-DF2": -0.11, "r²SCAN+rVV10": -0.15, "optB88-vdW": -0.05, "RPBE": -0.22, "range": "0.17 eV, 128% of their mean size (0.10 eV without RPBE)", "signs": "agree"}, "rates": {"about": "By transition-state theory, at kT/h over the highest in free energy of the top and the two sides, with no tunnelling, diffusion or count of equivalent paths. Where two fragments meet, a constant is per site, and is to be multiplied by both coverages. The adsorbate's atoms vibrate harmonically on a rigid slab, with imaginary modes and those under 50 cm⁻¹ raised to that, which understates the entropy of what is loosely bound.", "°C": [200, 300, 400], "forward": {"rev-vdW-DF2_zero_point_change_to_the_top_eV": -0.14, "rev-vdW-DF2_prefactor_over_the_top_at_300_°C_per_s": "1.1e+13", "log10_rate_constant_per_s": {"rev-vdW-DF2": [2.8, 4.7, 6.0], "r²SCAN+rVV10": [2.0, 4.0, 5.4], "optB88-vdW": [1.7, 3.7, 5.1], "RPBE": [3.5, 5.2, 6.4], "range": [1.8, 1.5, 1.3], "range_without_RPBE": [1.1, 1.0, 0.9]}}, "backward": {"rev-vdW-DF2_zero_point_change_to_the_top_eV": -0.15, "rev-vdW-DF2_prefactor_over_the_top_at_300_°C_per_s": "6.2e+12", "log10_rate_constant_per_s": {"rev-vdW-DF2": [1.6, 3.6, 5.0], "r²SCAN+rVV10": [0.3, 2.5, 4.1], "optB88-vdW": [1.0, 3.1, 4.6], "RPBE": [1.1, 3.1, 4.6], "range": [1.3, 1.1, 0.9], "range_without_RPBE": [1.3, 1.1, 0.9]}}}, "in_rev-vdW-DF2": {"apart": {"CH2CH(CH)O*": "C to 3 Mo (×2); O to 2 Mo", "O*": "O to 4 Mo", "CH2CH(C)O*": "C to 4 Mo; C to 2 Mo; O to 2 Mo", "OH*": "O to 2 Mo"}, "along_the_path": {"before": {"eV_against_the_top_on_the_structures_mesh": -0.66, "parting_C1–H2_Å": 1.15, "forming_H2–O9_Å": 2.22, "bonded": "C to 4 Mo; C to 1 Mo; C to 2 Mo; O to 2 Mo (×2)"}, "top": {"eV_against_the_top_on_the_structures_mesh": 0.0, "parting_C1–H2_Å": 1.48, "forming_H2–O9_Å": 1.32, "bonded": "C to 4 Mo; H to 1 Mo; C to 2 Mo; O to 2 Mo (×2)"}, "after": {"eV_against_the_top_on_the_structures_mesh": -1.05, "parting_C1–H2_Å": 3.18, "forming_H2–O9_Å": 0.97, "bonded": "C to 4 Mo; C to 2 Mo; O to 2 Mo (×2)"}}, "at_the_top": {"bonds_to_the_slab_Å": {"C1–Mo(s)": [2.18, 2.25, 2.28, 2.34], "H2–Mo(s)": [1.95], "C5–Mo(s)": [2.39, 2.43], "O8–Mo(s)": [2.1, 2.19], "O9–Mo(s)": [1.99, 2.11]}, "own_bonds_Å": {"C1–C3": 1.52, "C3–H4": 1.11, "C3–C5": 1.54, "C5–H6": 1.11, "C5–H7": 1.12, "C3–O8": 1.48}, "bader_charge_e": -2.73, "bader_charges_e": {"C1": -1.0, "H2": 0.35, "C3": 0.44, "H4": 0.02, "C5": -0.42, "H6": 0.01, "H7": -0.02, "O8": -1.05, "O9": -1.06}, "work_function_eV": {"clean": 4.27, "with_it": 4.19}, "d_band_centre_of_the_bonded_atoms_when_clean_eV": -0.16, "largest_move_of_a_slab_atom_Å": 0.12, "wavenumbers_cm-1": "1569i 132 143 215 251 313 329 362 389 398 437 506 533 647 692 743 881 967 998 1041 1212 1234 1368 1514 2744 2849 2874", "structure_Å": "C1 0.00 0.00 0.56; H2 0.45 -1.24 1.23; C3 -0.36 1.07 1.58; H4 -0.46 0.66 2.60; C5 0.66 2.23 1.50; H6 0.42 3.02 2.25; H7 1.66 1.88 1.88; O8 -1.68 1.67 1.25; O9 0.92 -2.48 1.28; Mo(s) -0.22 0.85 -1.52; Mo(s) 0.65 -1.68 -0.66; Mo(s) 2.25 0.41 0.06; Mo(s) -1.93 -1.11 0.03; Mo(s) 1.45 2.86 -0.66; Mo(s) -1.01 3.25 0.06; Mo(s) -2.79 1.37 -0.62; Mo(s) 1.44 -4.00 0.10"}}, "run_times": ["a search for a fragment's poses with the learned potential PET-MAD (92 atoms): 413 s on 16 vCPUs (AMD EPYC).", "a search for a step's saddles with the learned potential PET-MAD (93 atoms): 1,985 s on 16 vCPUs (Intel Xeon).", "rev-vdW-DF2 search for a saddle and its ends in our DFT code, with the learned potential PET-MAD choosing the steps (93 atoms): 1,263 s on 16 vCPUs (AMD EPYC).", "rev-vdW-DF2 relaxation of a slab in our DFT code (84 atoms): 71 s on 16 vCPUs (Intel Xeon).", "rev-vdW-DF2 single point on a slab in our DFT code, with a search for lower electronic states, 3 runs (84 to 93 atoms): 55 to 1,123 s each on 16 vCPUs (AMD EPYC, Intel Xeon).", "r²SCAN+rVV10 single point on a slab in our DFT code, with a search for lower electronic states, 2 runs (84 to 93 atoms): 183 to 392 s each on 16 vCPUs (AMD EPYC, Intel Xeon).", "optB88-vdW single point on a slab in our DFT code, with a search for lower electronic states, 2 runs (84 to 93 atoms): 73 to 81 s each on 16 vCPUs (AMD EPYC, Intel Xeon).", "RPBE single point on a slab in our DFT code, with a search for lower electronic states, 2 runs (84 to 93 atoms): 130 to 168 s each on 16 vCPUs (Intel Xeon).", "searches for saddles and their ends with a learned potential, and not DFT (93 atoms): 15 s on one shared H100.", "rev-vdW-DF2 force constants of an adsorbate by finite differences in our DFT code, 2 runs (93 atoms): 1,038 to 1,931 s each on 16 vCPUs (Intel Xeon)."]}